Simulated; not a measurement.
{"formula": "La2Mn3FeSi4", "space_group": "P-4m2", "property": "relaxed structure and formation energy", "method": {"name": "r²SCAN", "program": "dft", "known_error": "On magnetic metals in our tests, it missed measured formation enthalpies by 0.08 eV per atom and volumes by 2% on average. Its competing phases and elements may have used one too. Put on one zero, their energies agreed within 0.13 meV per atom in nine of ten, but about one magnetic run in fifty ended in another state."}, "notes": ["A learned potential took the relaxation's first steps, and DFT finished it. No distortion of lower symmetry was looked for, except any that an order of spins or orbitals brings, so the crystal may be unstable against one.", "The hull is built from a list of measured and predicted phases of these elements, in the same method. Most of those were relaxed by a learned potential and then loosely by DFT, which in a few left the potential's cell as it was.", "In our tests the cohesive energies of 22 transition metals missed by 0.4 eV per atom on average, and a compound carries its elements' errors in proportion.", "The states at the Fermi level are averaged over about 0.1 eV.", "A label such as Mn1 counts that element's sites, in the structure's order.", "Our list of phases has no other structure of this formula, so none was compared.", "The relaxed crystal is itself among the listed phases, one from the Materials Project.", "r²SCAN puts the magnetic metals Cr, Fe and Co too low in energy beside many of their compounds, so one that has been made can seem unstable, most of all where that element is among its competing phases. In our tests, the formation energies of CoSb, Co₂P, Zr₂Co, HfCo₂, FeGe, FeSi and Cr₃Si lay about 0.1 to 0.2 eV per atom above measured ones, but those of Pt's alloys with Cr or Fe (CrPt₃, FePt, FePt₃ and Fe₃Pt) lay about as far below.", "r²SCAN can give a metal moments that are too large, or that the real one lacks, and can choose the wrong order."], "structure": {"cell": {"a": 4.162, "c": 10.356}, "sites": [["La", "2g", 0, 0.5, 0.2578], ["Mn", "1a", 0, 0, 0], ["Mn", "1b", 0.5, 0.5, 0], ["Mn", "1c", 0.5, 0.5, 0.5], ["Fe", "1d", 0, 0, 0.5], ["Si", "2g", 0, 0.5, 0.6191], ["Si", "2g", 0, 0.5, 0.8638]], "relaxed_in": "r²SCAN", "before_relaxation": {"source": "a calculated one from the Materials Project", "space_group": "P-4m2", "cell": {"a": 4.017, "c": 10.534}, "sites": [["La", "2g", 0, 0.5, 0.252], ["Mn", "1a", 0, 0, 0], ["Mn", "1b", 0.5, 0.5, 0], ["Mn", "1c", 0.5, 0.5, 0.5], ["Fe", "1d", 0, 0, 0.5], ["Si", "2g", 0, 0.5, 0.6177], ["Si", "2g", 0, 0.5, 0.8779]]}}, "values": {"formation_energy_eV_per_atom": -0.588, "energy_above_hull_meV_per_atom": 12, "cohesive_energy_eV_per_atom": 4.68, "band_gap_eV": 0.0, "states_at_fermi_level_per_eV_per_atom": 0.27, "unenhanced_sommerfeld_coefficient_mJ_per_K2_per_mol_of_atoms": 0.64, "density_g_per_cm3": 5.65, "volume_Å3_per_atom": 17.94, "magnetic_order": "ferrimagnetic", "kind_of_order_is_decided_in_this_method": true, "net_moment_μB_per_formula_unit": 2.7, "dimensions_of_bonding": 3, "is_polar": false, "nearest_neighbours_Å": {"Fe–Si": 2.42, "Mn–Si": 2.42, "La–Si": 3.2}, "neighbours": {"La": "8 Si (4 at 3.20 and 4 at 3.21 Å), 6 Mn (2 at 3.26 and 4 at 3.39 Å) and 2 Fe at 3.26 Å [1 more Si at 3.74 Å]", "Mn1 and Mn2": "4 Si at 2.51 Å, 4 Mn at 2.94 Å and 4 La at 3.39 Å", "Mn3": "4 Si at 2.42 Å, 4 Fe at 2.94 Å and 4 La at 3.26 Å", "Fe": "4 Si at 2.42 Å, 4 Mn at 2.94 Å and 4 La at 3.26 Å", "Si1": "2 Mn at 2.42 Å, 2 Fe at 2.42 Å, 1 Si at 2.53 Å and 4 La at 3.21 Å [1 more La at 3.74 Å]", "Si2": "4 Mn at 2.51 Å, 1 Si at 2.53 Å and 4 La at 3.20 Å"}, "lowest_mixture_of_other_formulas": [{"formula": "LaMn2Si2", "space_group": "I4/mmm", "share_of_atoms": 0.75, "formation_energy_eV_per_atom": -0.631, "structure_is_from": "the Materials Project"}, {"formula": "LaFe3Si2", "space_group": "P6_3/mmc", "share_of_atoms": 0.194, "formation_energy_eV_per_atom": -0.456, "structure_is_from": "Alexandria"}, {"formula": "La6Si11", "space_group": "P2_1/c", "share_of_atoms": 0.05, "formation_energy_eV_per_atom": -0.733, "structure_is_by_analogy": true}, {"formula": "FeSi", "space_group": "P2_13", "share_of_atoms": 0.006, "formation_energy_eV_per_atom": -0.276, "structure_is_from": "the Materials Project"}], "energy_above_that_mixture_meV_per_atom": 12}, "notes_on_the_results": {"notes": ["The formation energy is relative to double hcp La, antiferromagnetic δ-Mn (lower in r²SCAN than its usual form), ferromagnetic bcc Fe and diamond Si.", "It has no gap, as the valence and conduction bands overlap, by at least 0.60 eV."]}, "run_times": {"relaxation_and_ground_state": ["The learned potential PET-OMat, first guess at the structure, which DFT may not use (10 atoms): 12 s on 4 vCPUs (AMD EPYC).", "r²SCAN single point, 45 runs (spin-polarised): from 14 s (10 atoms, 256 k-points, light settings) to 2.4 min (20 atoms, 128 k-points, light settings) on 4 vCPUs, summing to 38 min.", "r²SCAN single point (20 atoms, 288 k-points, spin-polarised): 5 s on one H100 GPU.", "r²SCAN relaxation, with its SCF unconverged (10 atoms, 256 k-points, spin-polarised): 5.3 min on 4 vCPUs (Intel Xeon Platinum 8488C).", "r²SCAN relaxation (10 atoms, 256 k-points, spin-polarised, 6 steps): 73 s on one H100 GPU.", "r²SCAN relaxation, 8 runs (spin-polarised): from 37 s (10 atoms, 256 k-points, 6 steps) to 2.8 min (20 atoms, 128 k-points, 6 steps) on 4 vCPUs, summing to 11 min.", "r²SCAN single point with band energies, 3 runs (10 atoms, 576 k-points, spin-polarised): from 77 s (bands at 126 k-points) to 4.0 min (bands at 380 k-points) on 4 vCPUs (Intel Xeon), summing to 7.7 min.", "Together these used 4.2 vCPU-hours and 78 s of an H100."]}}